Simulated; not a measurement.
{"formula": "NbSe4", "space_group": "P4/mcc", "property": "electric field gradients and quadrupole couplings", "method": {"name": "r²SCAN", "program": "dft", "known_error": "In our tests on 74 crystals, 83 quadrupole couplings of various elements lay typically 10% from the measured ones, and within 25% four times in five, though small ones can be far off."}, "notes": ["The gradients are for atoms at rest. Vzz is the tensor's principal value of largest size. A coupling is the size of eQVzz/h, for the isotope's tabulated quadrupole moment Q (Stone, IAEA, INDC(NDS)-0833, 2021)."], "caution": "Some of these results are doubtful; see the notes after them.", "values": {"sites": {"Nb": {"Vzz_1e21_V_per_m2": -2.37, "asymmetry": 0.0, "Vzz_axis": "along c", "isotope": "93Nb", "quadrupole_coupling_size_MHz": 18.3, "highest_NQR_line_MHz": 3.06}, "Se": {"Vzz_1e21_V_per_m2": 38.0, "asymmetry": 0.14}}}, "structure": {"cell": {"a": 5.951, "c": 6.445}, "sites": [["Nb", "2a", 0, 0, 0.25], ["Se", "8m", 0.1344, 0.3367, 0]], "relaxed_in": "r²SCAN", "starting_structure": "a calculated one from the Materials Project"}, "ground_state": {"method": "r²SCAN", "program": "dft", "energy_above_hull_meV_per_atom": 49, "magnetic_order": "none"}, "notes_on_the_results": {"notes": ["At Nb, a coarser mesh of k-points changes the gradient by 6%.", "By Löwdin's projections, Nb's d orbitals hold 4.10 electrons, and dxy + dx²−y² − (dxz + dyz)/2 − dz² is −0.12, with z along the axis of Vzz. These counts move charge from anions to cations, so they compare only between sites with like neighbours, and to about 0.03 electron. A positive imbalance makes Vzz more positive, but uneven p orbitals, which aren't counted, often outweigh it.", "At Se, a coarser mesh of k-points may change the gradient by up to a quarter, or by 0.04 × 10²¹ V/m² where it is small.", "The remaining notes are on the crystal's structure and ground state.", "Another structure of this formula, one from the Materials Project in space group P4/ncc, lies 10 meV per atom below the crystal."]}, "run_times": {"this_property": ["r²SCAN single point with electric field gradients (10 atoms, 1,764 k-points): 16 s on 16 vCPUs (AMD EPYC).", "r²SCAN single point with electric field gradients (10 atoms, 810 k-points): 28 s on 4 vCPUs (AMD EPYC).", "r²SCAN single point (10 atoms, 360 k-points): 23 s on 4 vCPUs (AMD EPYC).", "Together these used 7.7 vCPU-minutes."]}}